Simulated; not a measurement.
{"formula": "Sc3GaO", "space_group": "P6_3/mmc", "property": "a calculation that gave no result", "of": {"calculation": "magnetocrystalline anisotropy", "settings": {"functional": "r2SCAN", "self-consistent": false}}, "method": {"name": "magnetocrystalline anisotropy, for the crystal as relaxed in r²SCAN", "program": "dft"}, "notes": ["The remaining notes are on the crystal's structure and ground state.", "r²SCAN can give a metal moments that are too large, or that the real one lacks, and can choose the wrong order."], "structure": {"cell": {"a": 6.114, "c": 5.132}, "sites": [["Sc", "6h", 0.8315, 0.663, 0.25], ["Ga", "2c", "1/3", "2/3", 0.25], ["O", "2a", 0, 0, 0]], "relaxed_in": "r²SCAN", "starting_structure": "a calculated one from the Alexandria database"}, "ground_state": {"method": "r²SCAN", "program": "dft", "energy_above_hull_meV_per_atom": 28, "magnetic_order": "ferromagnetic"}, "notes_on_the_results": {"notes": ["The anisotropy is not settled, since the spins' response to spin–orbit coupling could not be solved.", "The remaining notes are on the crystal's structure and ground state.", "The crystal lies 28 meV per atom above another structure of this formula, one from OQMD in space group Pm-3m."]}, "run_times": {"this_calculation": ["r²SCAN single point with force-theorem magnetic anisotropy, stopped by an error (10 atoms, 288 k-points, spin-polarised): 20 s on 16 vCPUs (AMD EPYC)."]}}